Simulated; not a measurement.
{"material": "amorphous Hf₈₄Nb₁₆ oxide", "nominal_atomic_percent": {"Hf": 27.27, "Nb": 5.19, "O": 67.53}, "how_its_cells_were_made": "The learned potential PET-MAD-S 1.6 cooled 6 melts of about 101 atoms (starting temperature 4000 to 4400 K) at 88 to 96 K/ps, with its pressure corrected to DFT's, to 45% of their starting temperature, and then to 300 K in a few ps. VASP, in r²SCAN+rVV10 without spin, then relaxed each glass's atoms and volume at 0 K. Springs kept the hot anions from pairing. So fast a quench leaves more disorder than a real glass has, and the composition may really crystallise or unmix.", "cell": "Number 3 of 6. One cell's values scatter about the glass's.", "atoms_in_the_cell": {"Hf": 27, "Nb": 6, "O": 69}, "structure": {"method": "A learned potential's quench, last relaxed in r²SCAN+rVV10 by our DFT code.", "cubic_cell_side_angstrom": 10.759, "positions_angstrom": {"Hf": [[8.18, 5.27, 8.17], [2.03, 10.42, 6.32], [9.4, 2.65, 2.86], [3.94, 7.74, 5.39], [7.43, 8.27, 6.85], [7.56, 1.05, 10.73], [3.66, 2.25, 4.98], [5.27, 5.03, 6.9], [2.26, 3.63, 9.04], [4.85, 5.11, 3.52], [2.57, 0.32, 10.3], [5.48, 9.71, 0.53], [6.39, 7.86, 3.17], [5.8, 6.14, 0.29], [9.4, 5.92, 1.82], [3.12, 10.23, 2.79], [7.26, 2.89, 5.7], [3.99, 2.62, 1.23], [0.16, 7.59, 5.93], [8.31, 8.19, 10.45], [5.75, 3.26, 9.44], [8.42, 5.74, 4.9], [10.45, 10.26, 1.7], [5.36, 0.34, 7.47], [10.57, 10.49, 8.61], [1.45, 5.21, 4.13], [0.51, 2.55, 5.75]], "Nb": [[2.06, 5.73, 0.9], [9.42, 10.67, 5.29], [9.86, 2.87, 10.26], [4.12, 8.36, 8.62], [6.5, 0.41, 3.52], [0.73, 7.25, 9.11]], "O": [[8.07, 7.33, 8.56], [5.39, 7.89, 9.95], [7.35, 2.12, 3.55], [6.34, 5.32, 9.22], [1.79, 0.19, 8.44], [8.73, 4.54, 3.21], [2.29, 3.72, 5.19], [2.92, 5.3, 2.72], [3.64, 9.24, 6.95], [9.65, 4.29, 9.12], [0.25, 6.65, 0.12], [1.18, 3.24, 7.46], [4.39, 6.89, 7.45], [9.18, 1.92, 5.4], [6.26, 1.38, 8.87], [5.46, 1.22, 0.69], [6.83, 3.66, 7.62], [8.1, 6.22, 0.28], [6.51, 0.94, 5.89], [4.6, 0.81, 3.83], [7.28, 9.9, 10.11], [0.85, 2.39, 10.01], [2.65, 1.16, 1.62], [3.71, 6.49, 0.59], [10.47, 5.8, 4.92], [4.31, 10.27, 9.36], [8.8, 4.29, 6.33], [7.03, 6.19, 6.63], [4.33, 3.19, 3.14], [4.48, 7.26, 3.47], [7.28, 0.05, 1.82], [0.1, 0.67, 6.68], [0.6, 10.56, 10.65], [6.61, 4.61, 4.72], [6.15, 5.9, 2.27], [5.1, 3.16, 5.93], [1.97, 6.93, 5.22], [8.28, 7.01, 3.21], [3.48, 9.64, 0.85], [9.34, 1.46, 1.08], [5.16, 4.13, 0.45], [5.29, 9.61, 2.68], [4.14, 4.08, 8.31], [0.11, 9.49, 5.05], [6.64, 8.11, 1.14], [0.62, 5.97, 2.37], [9.93, 3.91, 1.16], [2.4, 3.93, 0.59], [1.83, 1.19, 4.91], [1.29, 9.58, 2.49], [8.81, 9.9, 7.0], [8.93, 7.62, 5.65], [7.6, 3.02, 10.42], [9.42, 8.65, 1.31], [3.55, 2.15, 9.9], [4.2, 5.63, 5.34], [2.42, 8.16, 9.39], [7.76, 9.98, 4.36], [9.24, 1.14, 9.33], [0.87, 8.82, 7.4], [9.92, 0.61, 3.4], [3.64, 1.01, 6.65], [2.97, 9.43, 4.66], [1.86, 5.57, 9.44], [10.61, 6.45, 7.67], [0.24, 3.34, 3.84], [6.04, 8.14, 5.24], [5.99, 9.26, 7.75], [10.09, 8.66, 9.44]]}}, "density": {"method": "The volume that VASP's r²SCAN+rVV10 gave after the learned potential's quench.", "known_error": "It was 4% from the measured density (root mean square) in 45 oxide glasses and dense films.", "g_per_cm3": 8.64}, "thermal_conductivity": {"method": "Calculated by the harmonic theory of Allen and Feldman, in r²SCAN+rVV10 without spin, by our plane-wave PAW DFT code. That relaxed the cell's atoms again at its volume, to 0.003 eV/Å, and found its force constants by perturbation theory, at 500 eV and Γ. They were interpolated to 4×4×4 wavevectors, with the long-ranged forces of the Born charges. A mode's diffusivity sums its couplings to the others by the heat flux, and we gave that sum's delta function a Gaussian's standard deviation of 1.1 meV, which is four spacings of the lower half of the modes. The modes have Bose–Einstein statistics, and the structure is frozen at every temperature. Anharmonicity, the long free paths of sound waves, any electrons' heat and a film's interfaces are left out.", "known_error": "It usually reads low, and it failed its check on films. For about 55 bulk oxide glasses at room temperature, it gave a median 0.8 of the measured value, and 0.65 to 1.1 for eight in ten. About a quarter of those were measured as diffusivities, which we multiplied by our own heat capacities. For 19 oxide and nitride films the median was 0.8 too, but that range was 0.5 to 1.6, and it predicted the changes between one laboratory's films no better than assuming none. In–Zn and In–Ga–Zn oxides read 0.45 to 0.75, and no oxide of Hf or Zr could be checked. Other temperatures are nearly unchecked, and the cold values can be much lower still, as Si₃N₄'s was at 100 K.", "at_300_k_w_per_m_k": 0.879, "along_x_y_and_z_at_300_k_w_per_m_k": [0.841, 0.898, 0.897], "by_temperature_w_per_m_k": {"100 K": 0.423, "150 K": 0.587, "200 K": 0.715, "250 K": 0.81, "300 K": 0.879, "400 K": 0.966, "500 K": 1.02, "600 K": 1.05}}, "dielectric_response": {"method": "Perturbation theory in r²SCAN+rVV10 by our DFT code, on a shifted 2×2×2 mesh, with the ions' part from the harmonic modes at Γ. One soft mode can dominate that part in a cell.", "known_error": "These weren't themselves checked against measurements. In 356 oxide cells both constants were a median 2% above those of a method in VASP, whose static constant erred by about 25% against measured oxides. That one was 1.6 to 1.8 times too high for five of nine films with much La or Zr, and only 0.4 to 0.6 of the four highest measured constants, those of Nb₂O₅, SrTa₂O₆, LaLuO₃ and a bismuth borate.", "electronic_dielectric_constant": 4.62, "static_dielectric_constant": 23.7, "mean_born_charges_e": {"Hf": 5.14, "Nb": 5.83, "O": -2.52}}, "run_times": ["r²SCAN+rVV10 relaxation, perturbation theory with a field and Allen–Feldman sums in our DFT code (102 atoms): 937 s on 16 vCPUs (AMD EPYC)."]}